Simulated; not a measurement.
{"formula": "FeBON", "space_group": "P4/nmm", "property": "orbital make-up of the electronic states", "method": {"name": "r²SCAN, with Löwdin's projections of the states", "program": "our DFT code", "known_error": "In our tests on 61 crystals, our DFT code and VASP agreed within 0.05 eV on a centre and 1 point on a share nine times in ten, but another choice of orbitals often changes a share by 10 to 60% of itself, and typically moves a centre by 0.1 eV, or by 0.3 for an early metal's d and 0.7 for a metal's p."}, "notes": ["Our DFT code projects the states on free atoms' orbitals, made orthogonal by Löwdin's method, and our own script averages over energy, so counts and shares are approximate.", "A shell's centre is the mean energy of the middle 80% of its filled states, over all its element's atoms, and its marks are the means around their 10% and 90% points. Its count includes its share of the bonds, so a formally empty shell has one too.", "Energies are from the Fermi level, and states are counted down to −12 eV. A shell may have gaps between its marks, so its centre is a mean and needn't be a level. Weight in a distant band can pull a mark far out, and the centre too.", "Densities of states are of both spins, and are converged to about 5%, except beside narrow peaks and in dips. Those at the Fermi level are averaged over about 0.1 eV, so beside a steep edge they take in its tail.", "The rest of the states lies in shells that aren't named, such as most elements' outer s, or in no orbital, as between the atoms. Most metals' empty p shells aren't projected on, so their neighbours' counts and shares take in part of that weight.", "The remaining notes are on the crystal's structure and ground state.", "A non-collinear magnetic order, of which none was calculated, may be lower.", "r²SCAN can give a metal moments that are too large, or that the real one lacks, and can choose the wrong order."], "caution": "Some of these results are doubtful; see the notes after them.", "values": {"filled_shells": {"Fe 3d": {"electrons_per_atom": 6.6, "centre_eV": -3.27, "lower_mark_eV": -6.9, "upper_mark_eV": -0.8}, "B 2p": {"electrons_per_atom": 1.1, "centre_eV": -8.22, "lower_mark_eV": -10.8, "upper_mark_eV": -5.0}, "O 2p": {"electrons_per_atom": 4.4, "centre_eV": -7.03, "lower_mark_eV": -10.8, "upper_mark_eV": -4.3}, "N 2p": {"electrons_per_atom": 4.3, "centre_eV": -6.65, "lower_mark_eV": -9.6, "upper_mark_eV": -3.3}}, "states_at_the_fermi_level_per_eV_per_atom": 0.091, "mean_states_per_eV_per_atom_in_ranges_from_the_fermi_level": {"−1.5 to 0 eV": 0.24, "−0.3 to 0 eV": 0.1, "0 to 0.3 eV": 0.08, "0 to 1.5 eV": 0.47}, "shares_at_the_fermi_level_percent": {"Fe 3d": 68, "B 2p": 13, "N 2p": 2, "O 2p": 1, "the rest": 17}, "states_at_the_fermi_level_per_eV_per_atom_of_its_element": {"Fe 3d": 0.25, "B 2p": 0.047, "O 2p": 0.002, "N 2p": 0.006}}, "structure": {"origin_choice": 2, "cell": {"a": 3.235, "c": 6.351}, "sites": [["Fe", "2a", 0.75, 0.25, 0], ["B", "2c", 0.25, 0.25, 0.4012], ["O", "2b", 0.75, 0.25, 0.5], ["N", "2c", 0.25, 0.25, 0.1709]], "relaxed_in": "r²SCAN", "starting_structure": "a calculated one from the Open Quantum Materials Database"}, "ground_state": {"method": "r²SCAN", "program": "our DFT code", "energy_above_hull_meV_per_atom": 812, "magnetic_order": "antiferromagnetic"}, "notes_on_the_results": {"notes": ["What a shell has below the lowest energy that is counted, as in the 2s bands of N, O and F, is left out, so its count can be short. That limit may run through a band here, so the marks and centres of B 2p and O 2p may depend on it.", "Within 1.5 eV of the Fermi level the density of states, per eV and atom and averaged over about 0.1 eV, is highest (0.91) at +0.70 eV. It stays above half of that from +0.58 to +1.28 eV. Within 1.5 eV of the Fermi level it is lowest (0.076) at +0.15 eV."]}, "run_times": {"this_property": ["Our DFT code, r²SCAN single point with density of states (8 atoms, 726 k-points, 4,400-point k-mesh for the density of states, spin-polarised): 30 s on 16 vCPUs (AMD EPYC)."]}}